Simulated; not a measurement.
{"formula": "LiFeSe4O10", "space_group": "Pnc2", "property": "magnetic ground state among collinear orders", "method": {"name": "r²SCAN+U (U = 2.5 eV on Fe)", "program": "dft", "known_error": "On oxides and halides with a U in our tests, it told rightly whether a magnet has a net moment or is an antiferromagnet in 158 of 184, missed measured ordered moments by 0.3 μB on average, and gave an order to 10 of 11 that really have none. Its competing phases and elements may have used any of our builds. Put on one zero, their energies agreed within 0.13 meV per atom in nine of ten, but about one magnetic run in fifty ended in another state."}, "notes": ["The moments are spins alone, and a site's is that within a sphere whose radius is about 0.4 of its atom's shortest bond.", "A label such as O4 counts that element's sites, in the structure's order.", "In our tests on oxides, the gap in r²SCAN with a U missed measured ones by 0.5 eV on average, and was about as often too wide as too narrow."], "caution": "Some of these results are doubtful; see the notes after them.", "structure": {"cell": {"a": 5.992, "b": 6.807, "c": 10.336}, "sites": [["Li", "2a", 0, 0, 0], ["Fe", "2b", 0.5, 0, 0.1233], ["Se", "4c", 0.2213, 0.1305, 0.7233], ["Se", "4c", 0.2767, 0.6354, 0.913], ["O", "2a", 0, 0, 0.633], ["O", "2b", 0.5, 0, 0.4944], ["O", "4c", 0.0875, 0.2017, 0.8546], ["O", "4c", 0.2213, 0.1638, 0.1287], ["O", "4c", 0.3134, 0.6506, 0.4923], ["O", "4c", 0.398, 0.6844, 0.7691]], "relaxed_in": "r²SCAN+U (U = 2.5 eV on Fe)", "starting_structure": "a calculated one from the Materials Project"}, "values": {"magnetic_order": "antiferromagnetic", "kind_of_order_is_decided_in_this_method": true, "net_moment_μB_per_formula_unit": 0.0, "site_moments_μB": {"Fe": [4.03, -4.03], "O4": [0.09, -0.09], "O5": [0.05, -0.05], "O6": [0.06, -0.06]}, "list_of_orders": [{"order": "the ground state's order (spins opposed in all of the Fe–Fe pairs at 5.99 Å, all at 6.19 Å and none at 6.81 Å)", "energy_meV_per_magnetic_atom": -9.9}, {"order": "spins opposed in none of the Fe–Fe pairs at 5.99 Å, all at 6.19 Å and none at 6.81 Å", "energy_meV_per_magnetic_atom": -8.8}, {"order": "spins opposed in none of the Fe–Fe pairs at 5.99 Å, half at 6.19 Å and all at 6.81 Å", "energy_meV_per_magnetic_atom": -5.7}, {"order": "spins opposed in all of the Fe–Fe pairs at 5.99 Å, half at 6.19 Å and none at 6.81 Å", "energy_meV_per_magnetic_atom": -5.6}, {"order": "parallel spins", "energy_meV_per_magnetic_atom": 0}]}, "ground_state": {"method": "r²SCAN+U", "program": "dft", "energy_above_hull_meV_per_atom": 3}, "notes_on_the_results": {"notes": ["By their coarse meshes of k-points, the list's energies can be several meV off.", "Spins are opposed in all of the Fe–Fe pairs at 5.99 Å and in all at 6.19 Å. The spins form alternating (102) layers, 3.9 Å apart.", "This is the lowest state found from nine collinear starts. The list's distances and energies, per Fe, are from rougher runs with fewer k-points, on the structure relaxed from parallel spins. With the full k-points, and relaxed only where that promised a gain, this state lies 9.9 meV per Fe below parallel spins. Relaxing this order promised next to no gain, so its structure is the one to which the parallel start relaxed. The list leaves out further states, from −4.5 up."]}}